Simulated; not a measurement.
{"formula": "In4(P2S6)3", "space_group": "P2_1/c", "property": "band gap under pressure", "method": {"name": "r²SCAN+rVV10, from cells of slightly less and more volume with the shape and atoms relaxed, at 0 K", "program": "dft", "known_error": "In our tests of r²SCAN on nine mostly stiff crystals without moments, the gap's dE/d ln V was on average 1.0 eV from the measured one and its dE/dP 7 meV per GPa, though a soft crystal's error per GPa can be many times that."}, "notes": ["Its molecules, chains or layers are only weakly bound to one another, so the modulus, and any slope per GPa, is rough.", "The remaining notes are on the crystal's structure and ground state.", "The gap in r²SCAN+rVV10 is typically 20 to 30% too narrow, by our tests."], "structure": {"cell": {"a": 6.854, "b": 10.537, "c": 18.248, "beta": 107.34}, "sites": [["In", "4e", 0.0004, 0.1497, 0.3242], ["In", "4e", 0.002, 0.179, 0.0107], ["P", "4e", 0.1691, 0.0085, 0.8533], ["P", "4e", 0.1711, 0.5129, 0.6861], ["P", "4e", 0.1704, 0.0035, 0.516], ["S", "4e", 0.2463, 0.5057, 0.584], ["S", "4e", 0.2469, 0.5107, 0.9184], ["S", "4e", 0.2465, 0.1739, 0.9158], ["S", "4e", 0.2538, 0.0183, 0.7571], ["S", "4e", 0.2517, 0.6579, 0.0818], ["S", "4e", 0.2587, 0.6523, 0.4136], ["S", "4e", 0.2581, 0.6734, 0.7459], ["S", "4e", 0.2601, 0.1487, 0.2448], ["S", "4e", 0.2606, 0.1554, 0.5851]], "relaxed_in": "r²SCAN+rVV10", "starting_structure": "a measured one from the Crystallography Open Database"}, "values": {"gap_slope_with_pressure_meV_per_GPa": 78.2, "gap_slope_with_log_volume_eV": -1.87, "least_direct_gap_slope_with_log_volume_eV": -2.45, "hydrostatic_bulk_modulus_GPa": 23.9}, "ground_state": {"method": "r²SCAN+rVV10", "program": "dft", "energy_above_hull_meV_per_atom": 0, "band_gap_eV": 1.93, "magnetic_order": "none"}, "notes_on_the_results": {"notes": ["With 2% less and more volume (steps of 0.02 in ln V), and the shape and atoms relaxed, the pressure changes by +0.53 and −0.43 GPa, which is a bulk modulus of 23.9 GPa. Each 1% of volume changes a by 0.61%, b by 0.16% and c by 0.19%, and the angles too.", "The r²SCAN+rVV10 gap changes by +39 meV when squeezed and by −36 meV when stretched, so dE/d ln V is −1.87 eV and dE/dP is 78.2 meV per GPa.", "The least direct gap changes by +51 meV when squeezed and by −47 meV when stretched, so its dE/d ln V is −2.45 eV and its dE/dP is 102.3 meV per GPa."]}, "run_times": {"this_property": ["r²SCAN+rVV10 relaxation in a fixed cell, 9 runs (56 atoms, 36 k-points): from 29 s (1 step) to 2.2 min (5 steps) on 16 vCPUs (AMD EPYC), summing to 11 min.", "r²SCAN+rVV10 single point with band energies, 3 runs (56 atoms, 12 k-points, bands at 28 k-points): 27 to 38 s each on 16 vCPUs (AMD EPYC), summing to 1.7 min.", "Together these used 3.2 vCPU-hours."]}}